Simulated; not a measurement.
{"formula": "Fr2NaTbBr6", "space_group": "Fm-3m", "property": "band gap", "method": {"name": "HSE06, without phonons or spin–orbit coupling, but for the values that name the coupling", "program": "our DFT code", "known_error": "In our tests on ten ionic halides to which it gave 4 to 6 eV, HSE06 was 1.1 to 2.6 eV narrower than the measured band gap."}, "notes": ["Real 4f levels can lie within the gap, and absorb light below it.", "The remaining notes are on the crystal's structure and ground state.", "Nearly all the compounds of Fr from which the hull is built are copies of like elements' compounds, so a missing competing phase is likelier than usual.", "Tb is calculated as trivalent, with its 4f electrons held in the core, so their moment and levels are left out. Its PAW file is pslibrary's, regenerated with an added f projector that was set by agreement with VASP.", "The ground state's values with spin–orbit coupling are our DFT code's without it, plus the changes that VASP finds in r²SCAN, since our DFT code can't add it with our PAW files that hold 4f electrons in the core."], "caution": "The crystal's structure or ground state is in some doubt; see the notes after the results.", "values": {"band_gap_eV": 5.51, "gap_type": "direct", "valence_top_at": "Γ", "conduction_bottom_at": "Γ", "least_direct_gap_eV": 5.51, "band_gap_with_spin_orbit_eV": 5.35, "least_direct_gap_with_spin_orbit_eV": 5.35}, "structure": {"cell": {"a": 11.273}, "sites": [["Fr", "8c", 0.25, 0.25, 0.25], ["Na", "4a", 0, 0, 0], ["Tb", "4b", 0.5, 0.5, 0.5], ["Br", "24e", 0.2534, 0, 0]], "relaxed_in": "r²SCAN+rVV10", "starting_structure": "a guess, made by putting other elements into another crystal's structure, with its cell estimated from like compounds, by learned potentials and a fit to DFT's volumes"}, "ground_state": {"method": "r²SCAN+rVV10", "program": "our DFT code", "energy_above_hull_meV_per_atom": 0, "band_gap_eV": 4.77, "band_gap_with_spin_orbit_eV": 4.62, "magnetic_order_without_4f_moments": "none"}, "notes_on_the_results": {"notes": ["The gap with spin–orbit coupling is HSE06's, less the 0.16 eV that the coupling takes from the gap in VASP's r²SCAN on this structure. That is only an estimate, and may be too wide, since VASP's band edges weren't searched for. The least direct gap with it is estimated in the same way. The coupling can't be added in our DFT code, since our PAW files with 4f electrons in the core are only scalar-relativistic.", "The remaining notes are on the crystal's structure and ground state.", "The ground state's band edges weren't searched for again with spin–orbit coupling, so its gap with that may be too wide."]}, "run_times": {"this_property": ["Our DFT code, HSE06 single point with band energies (10 atoms, 16 k-points, bands at 2 k-points): 87 s on 16 vCPUs (Intel Xeon)."]}}